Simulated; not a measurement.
{"what": "The passage of one Na atom through graphene with a divacancy whose 4 rim atoms each carry one H.", "series": ["Metals through graphene with a divacancy whose 4 rim atoms each carry one H (the metal changes)", "Na through openings in graphene (the opening changes)"], "method": "Plane-wave PAW DFT in our DFT code, with a smooth cutoff about 510 eV, Gaussian smearing of 0.05 eV, a dipole correction and a search for lower electronic states at each minimum and top. Structures, and every value that names no other method, are from r²SCAN+rVV10 on a shifted 2×2 k-mesh, at its own lattice constant. The values of HSE06+rVV10, rev-vdW-DF2, RPBE are single points at those structures, and not their own minima or saddles. HSE06's rVV10 has our DFT code's own fitted damping. RPBE has no dispersion. Each value under energies includes the change that r²SCAN+rVV10 gave on a shifted 4×4 k-mesh. The periodic cell is neutral, with one guest, and the sheet free-standing, with no substrate, metal film or field. Energies are static, with no zero-point or thermal terms, and with collinear spin and no spin–orbit coupling.", "search": "The learned potential PET-MAD-S 1.6 proposed the structures: it dropped the atom on up to ten spots of each face (or of one, where they're alike) and put it at 16 random places in the sheet, all within 2.5 Å of the defect's middle, and relaxed 8 ways through, of which 1 had its minima relaxed in DFT. The minima and tops given here were then relaxed in r²SCAN+rVV10, with every atom free and the cell fixed, the tops by a climbing elastic band. The atom was also dropped into the widest channel in r²SCAN+rVV10 itself. The path is the lowest over all those hops, which may be joined through copies by symmetry. Hops that looked far lower than the highest weren't climbed. No path was tried on which the atom stays behind in place of one of the sheet's, so a lower route may exist. The landings and the path were chosen on the coarser k-mesh. In choosing the deepest minimum, two more within 0.15 eV of the lowest were also compared on the finer one.", "lab_check": "The barriers are unchecked, as we found no measured one for a metal's passage through a known opening. Against related measurements, mostly on supported sheets or bulk crystals, r²SCAN+rVV10 missed two of our marks. Taking a top under the free atom's energy plus 0.3 eV as passable, it gave 4 of 5 reported outcomes (3 of them inferred with DFT's help), but not the only one that was blocked, Au at bilayer silica. For K on graphene it gave a binding 46% (0.46 eV) stronger, and a height just over 7% lower, than those on graphite, against marks of 25% and 7%. It met our marks on 6 bond lengths in graphene's holes (1.2% off on average; 4 are EXAFS fits of N-doped carbon powders) and on adatoms' sites and magnetism (5 of 6 right, but not Co's site).", "known_errors": "The search can miss a lower path or minimum. A second one, with other random starts and twice the effort, moved 5 of 58 random cases' barriers by over 0.1 eV: one down by 0.4 eV (53%), and four up by 8 to 14%. Another learned potential led DFT to a barrier over 0.1 eV lower in 2 of 27 (by 4 to 5%), and to such a deeper minimum in 1 of 28 (by 7% of its binding). Cells about twice as large moved 10 barriers by 0.05 eV on average (1.5% of their mean, but 45% of the smallest), and their binding energies by up to 7%, though the cases that depend most on the k-mesh weren't among them. In 4 cases VASP, on the same structures, differed by up to 0.02 eV in the barrier (at most 8%) and up to 0.13 eV in the binding energy (29% of that one).", "definitions": "A minimum counts if the guest has pulled none of the sheet's atoms from its place and lies within 3.3 Å of the defect's axis, or else only where no other was found. A landing is the lowest such one that an atom dropped from that side relaxed into, which can lie within the sheet, or at which the proposed paths stopped at over 0.5 Å from the middle on that side, if the way from there has the same top. A barrier is the path's top over that landing, so it leaves out the energy to get away again afterwards. The binding energy is the free atom's and the empty sheet's, less that of the deepest minimum that counts, which needn't lie on the path. A height is over the sheet's middle plane, as that lies about the atom. The solid metal is bcc Na.", "empty_sheet": {"cell": "C70H4", "unstrained_lattice_constant_A": 2.455, "faces_are_alike": true, "widest_straight_channel_radius_to_the_nuclei_A": 1.35, "buckling_A": 1.16, "cell_moment_muB": {"r²SCAN+rVV10": 0.0, "HSE06+rVV10": 0.0, "rev-vdW-DF2": 0.0, "RPBE": 0.0}, "work_function_of_the_upper_face_eV": 4.27, "about": "This is the lowest form that was found from starts near the plain cut. One whose atoms have hopped to other sites could be lower.", "largest_move_as_the_opening_relaxed_A": 1.48}, "free_atom_moment_muB": {"r²SCAN+rVV10": 1.0, "HSE06+rVV10": 1.0, "rev-vdW-DF2": 1.0, "RPBE": 1.0}, "energies": {"barrier_from_above_eV": {"r²SCAN+rVV10": 2.04, "HSE06+rVV10": 2.16, "rev-vdW-DF2": 1.9, "RPBE": 1.8}, "binding_energy_eV": {"r²SCAN+rVV10": 1.03, "HSE06+rVV10": 0.91, "rev-vdW-DF2": 0.8, "RPBE": 0.52}, "top_over_the_free_atom_eV": {"r²SCAN+rVV10": 1.01, "HSE06+rVV10": 1.25, "rev-vdW-DF2": 1.1, "RPBE": 1.28}, "deepest_minimum_over_the_solid_metal_eV": {"r²SCAN+rVV10": 0.1}, "top_over_the_solid_metal_eV": {"r²SCAN+rVV10": 2.14}, "deepest_minimum_over_an_adatom_on_the_perfect_sheet_eV": {"r²SCAN+rVV10": -0.1, "HSE06+rVV10": -0.12, "rev-vdW-DF2": -0.09, "RPBE": -0.08}, "top_over_an_adatom_on_the_perfect_sheet_eV": {"r²SCAN+rVV10": 1.93, "HSE06+rVV10": 2.04, "rev-vdW-DF2": 1.81, "RPBE": 1.72}}, "agreement": {"barrier_from_above": "The 4 functionals span 0.36 eV (18% of r²SCAN+rVV10's value), and agree on the sign.", "binding_energy": "The 4 functionals span 0.51 eV (50% of r²SCAN+rVV10's value), and agree on the sign.", "top_over_the_free_atom": "The 4 functionals span 0.27 eV (27% of r²SCAN+rVV10's value), and agree on the sign."}, "rates": {"about": "log₁₀ of the passages a second of an atom at the upper landing, by Arrhenius's law with an assumed, and not calculated, attempt frequency of 10¹³ per second. It leaves out getting away on the far side, and the atom's leaving by easier ways.", "at_100_C": {"r²SCAN+rVV10": -14.6, "HSE06+rVV10": -16.2, "rev-vdW-DF2": -12.7, "RPBE": -11.3, "spread_in_decades": 4.9}, "at_400_C": {"r²SCAN+rVV10": -2.3, "HSE06+rVV10": -3.2, "rev-vdW-DF2": -1.2, "RPBE": -0.5, "spread_in_decades": 2.7}}, "landing_from_above": {"height_A": 2.15, "nearest_neighbours_A": {"C": [2.57, 2.6, 2.62, 2.63, 2.7, 2.73]}, "guest_hirshfeld_moment_muB": 0.01, "guest_bader_charge_e": 0.93, "largest_move_of_a_sheet_atom_A": 0.16, "cell_moment_muB": {"r²SCAN+rVV10": 0.94, "HSE06+rVV10": 1.0, "rev-vdW-DF2": 0.0, "RPBE": 0.0}, "about_the_moments": "On the finer k-mesh r²SCAN+rVV10 gives the cell 0.0 μB, so these moments, and the splitting of any levels, come partly from the coarser one.", "work_function_of_the_upper_face_eV": 2.86}, "top_of_the_path": {"height_A": -0.0, "nearest_neighbours_A": {"H": [1.96, 1.96, 1.96, 1.96], "C": [2.25, 2.25, 2.25, 2.25]}, "guest_hirshfeld_moment_muB": 0.01, "guest_bader_charge_e": 0.84, "largest_move_of_a_sheet_atom_A": 0.66, "cell_moment_muB": {"r²SCAN+rVV10": 0.99, "HSE06+rVV10": 1.0, "rev-vdW-DF2": 0.0, "RPBE": 0.0}, "about_the_moments": "On the finer k-mesh r²SCAN+rVV10 gives the cell 0.12 μB, so these moments, and the splitting of any levels, come partly from the coarser one.", "work_function_of_the_upper_face_eV": 3.75, "energy_of_bending_the_sheet_alone_eV": 1.65}, "path": {"about": "From above to below, in r²SCAN+rVV10, without the finer mesh. Energies count from the landing from above, and the images' include the smearing's entropy.", "steps": [{"minimum_eV": 0.0, "height_A": 2.15, "nearest_neighbours_A": {"C": [2.57, 2.6, 2.62, 2.63, 2.7, 2.73]}}, {"hop": "climbed", "top_eV": 2.0, "images_height_A": [2.15, 2.14, 1.99, 1.3, -0.0, -1.39, -2.01, -2.12, -2.15], "images_eV": [0.0, 0.06, 0.11, 1.19, 2.0, 1.07, 0.1, 0.07, 0.0], "images_cell_moment_muB": [0.9, 1.0, 1.0, 1.0, 1.0, 1.0, 1.0, 1.0, 0.9]}, {"minimum_eV": 0.0, "height_A": -2.15, "nearest_neighbours_A": {"C": [2.57, 2.6, 2.62, 2.63, 2.7, 2.73]}}], "crosses_this_far_from_the_axis_A": 0.0}, "structures": {"about": "Cartesian positions in Å, from r²SCAN+rVV10, of the guest and of 24 of the sheet's atoms about its way.", "cell": [[14.728, 0.0, 0.0], [-7.364, 12.755, 0.0], [0.0, 0.0, 14.0]], "empty": ["C -1.83 2.49 0.25", "C -0.61 1.87 0.58", "C 1.84 -3.91 -0.16", "C 0.61 -1.87 -0.58", "C 1.83 -2.49 -0.25", "C 1.92 0.40 0.58", "C 3.07 -0.34 0.25", "C 0.61 2.52 0.52", "C 1.87 1.79 0.52", "C 0.62 3.92 0.30", "C 3.05 -1.76 0.00", "C 4.30 0.36 0.16", "C 3.08 2.50 0.30", "C -3.08 -2.50 -0.30", "C -3.07 0.34 -0.25", "C -1.92 -0.40 -0.58", "C -3.05 1.76 0.00", "C -0.62 -3.92 -0.30", "C -1.87 -1.79 -0.52", "C -0.61 -2.52 -0.52", "H -1.04 0.14 -0.86", "H -0.64 0.83 0.86", "H 1.04 -0.14 0.86", "H 0.64 -0.83 -0.86"], "landing_from_above": ["Na 0.39 -2.81 1.78", "C -1.82 2.48 0.24", "C -0.61 1.87 0.57", "C 1.84 -3.91 -0.21", "C 0.61 -1.87 -0.66", "C 1.84 -2.48 -0.32", "C 1.92 0.41 0.53", "C 3.06 -0.34 0.22", "C 0.62 2.52 0.54", "C 1.87 1.80 0.53", "C 0.62 3.92 0.34", "C 3.05 -1.76 -0.04", "C 4.30 0.36 0.18", "C 3.09 2.50 0.35", "C -3.09 -2.50 -0.33", "C -3.06 0.34 -0.26", "C -1.93 -0.40 -0.61", "C -3.04 1.76 0.00", "C -0.63 -3.93 -0.35", "C -1.88 -1.79 -0.57", "C -0.62 -2.52 -0.60", "H -1.04 0.14 -0.89", "H -0.63 0.82 0.81", "H 0.99 -0.12 0.71", "H 0.63 -0.83 -0.95"], "top_of_the_path": ["Na 0.00 0.00 0.00", "C -1.84 2.49 0.35", "C -0.68 1.94 0.91", "C 1.84 -3.91 -0.20", "C 0.68 -1.94 -0.91", "C 1.84 -2.50 -0.35", "C 2.02 0.39 0.91", "C 3.08 -0.35 0.35", "C 0.61 2.53 0.80", "C 1.89 1.80 0.80", "C 0.62 3.92 0.45", "C 3.04 -1.76 0.00", "C 4.31 0.36 0.20", "C 3.08 2.50 0.45", "C -3.08 -2.50 -0.45", "C -3.08 0.35 -0.35", "C -2.02 -0.39 -0.91", "C -3.04 1.76 0.00", "C -0.62 -3.92 -0.45", "C -1.89 -1.80 -0.80", "C -0.61 -2.53 -0.80", "H -1.29 0.20 -1.46", "H -0.82 1.01 1.46", "H 1.29 -0.20 1.47", "H 0.82 -1.01 -1.46"]}, "run_times": ["relaxation with r²SCAN+rVV10 in our DFT code (2 atoms): 4 s on 8 vCPUs (AMD EPYC).", "starting structures, relaxed by the learned potential PET-MAD-S 1.6 (74 atoms): 76 s on 4 vCPUs (AMD EPYC).", "r²SCAN+rVV10 relaxations in our DFT code, with searches for lower electronic states, 17 runs (74 to 75 atoms): 94 to 407 s each on 16 vCPUs (AMD EPYC, Intel Xeon).", "a search for resting places and paths, by the learned potential PET-MAD-S 1.6 (75 atoms): 788 s on 8 vCPUs (AMD EPYC).", "r²SCAN+rVV10 climbing elastic band in our DFT code, with a search for lower electronic states at its top (75 atoms): 1,001 s on 16 vCPUs (AMD EPYC).", "single points in our DFT code, with searches for lower electronic states, by r²SCAN+rVV10, rev-vdW-DF2, RPBE, 6 runs (1 to 75 atoms): 56 to 1,269 s each on 16 vCPUs (AMD EPYC, AMD EPYC 9755, Intel Xeon Platinum 8259CL).", "HSE06+rVV10 single point in our DFT code, started from r²SCAN+rVV10's, with searches for lower electronic states, 4 runs (1 to 75 atoms): 15 to 51 s each on one H200.", "single points in our DFT code, with searches for lower electronic states, by r²SCAN+rVV10 (74 atoms): 153 s on 16 vCPUs (AMD EPYC).", "r²SCAN+rVV10 relaxation of the solid metal in our DFT code (1 atoms): 18 s on 8 vCPUs (AMD EPYC)."]}